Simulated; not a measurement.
{"formula": "SrNiZnGe2", "space_group": "I-4m2", "property": "Bader charges", "method": {"name": "r²SCAN, with Bader's analysis of the density", "program": "our DFT code", "known_error": "In our tests on over 100 crystals, our DFT code's and VASP's mean charges of an element differed by 0.01 e in the median, and by about 0.3 e at most, in perchlorates, where our DFT code's match a calculation with all the electrons."}, "notes": ["A Bader charge is not an oxidation state: in a salt it's usually smaller, and in an alloy it also counts how the atoms share the space.", "Our own script averages the atoms' charges, and gives any maximum of the density on a bond between two like atoms of a non-metal or metalloid to those atoms.", "Electrons between the atoms, as in an electride, count as an atom's unless the density has a maximum there."], "structure": {"cell": {"a": 4.211, "c": 10.466}, "sites": [["Sr", "2a", 0, 0, 0], ["Ni", "2c", 0, 0.5, 0.25], ["Zn", "2d", 0, 0.5, 0.75], ["Ge", "4e", 0, 0, 0.3739]], "relaxed_in": "r²SCAN", "starting_structure": "a calculated one from the Open Quantum Materials Database"}, "values": {"mean_charges_e": {"Sr": 1.36, "Ni": -0.26, "Zn": 0.15, "Ge": -0.63}, "mean_basin_volumes_Å3": {"Sr": 17.9, "Ni": 16.0, "Zn": 15.0, "Ge": 22.0}}, "ground_state": {"method": "r²SCAN", "program": "our DFT code", "energy_above_hull_meV_per_atom": 36, "magnetic_order": "none"}, "run_times": {"this_property": ["Our DFT code, r²SCAN single point with Bader charges (5 atoms, 972 k-points): 22 s on 4 vCPUs (AMD EPYC)."]}}